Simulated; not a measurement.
{"material": "amorphous SiO₂/largely crystalline HfO₂ with an oxide layer of 50% Hg and 50% Mo", "family": "dipole layers between amorphous silica and largely crystalline hafnia", "design": {"dopant": "Mo", "codopant": "Hg", "share": 50}, "added_cations_1e14_per_cm2": {"Hg": 3.63, "Mo": 3.63}, "method": "Learned potentials made this structure. NEP89 quenched the two films, and PET-MAD relaxed them, and then, with every mass set to 25 u, melted the middle of the stack at 5000 K, held it at 3200 K for 4.5 ps, cooled it to 1400 K in 9 ps and then to 100 K, and relaxed it. r²SCAN at 500 eV (PAW, Γ point, dipole correction) then relaxed it for up to 12 steps, towards 0.12 eV/Å. Atoms tagged 0 stayed where the potentials put them, and those tagged 2 moved as one body. The undoped stacks' and crystalline oxides' values were calculated beforehand in the DFT code, with the same PAW files. A threshold shift is the vacuum step of a blank, which is the same stack with a layer of HfO₂, less this stack's.", "check_against_measurements": "This method missed its check: for six elements, differences between mean shifts were 0.32 V off, where 0.25 was allowed and predicting no change gives 0.44. That supports a large change's direction, and not its size. The other quantities are unchecked. No measured shift was compared for Hg. No measured shift was compared for Mo.", "limits": "There is no silicon channel, gate metal or fixed charge, and the layer was put at the interface by hand. The potentials have no explicit long-range electrostatics. PET-MAD's energies favour large dipoles more than r²SCAN's do, so it probably exaggerates differences between layers. The slab's free faces can set its gap. The melt's height is fixed by an assumed volume for each oxide, which the added thickness mostly repeats.", "note": "This is one small glass. Its step scatters from glass to glass by 0.6 to 1.2 V, depending on the layer, so only the mean of many is a prediction. A state's shares are as the DFT code divides it among the atoms, and another division would give other shares.", "zero_of_the_shifts": "The blank only adds HfO₂ to HfO₂, which should shift nothing, yet its vacuum step lies 0.26 ± 0.05 V from that of the stack with no layer, for an unknown cause. So the zero of these shifts is unsure by about that much, and those from the blank were mostly more negative than the measured ones.", "threshold_shift_of_all_cells_V": {"mean": -0.669, "standard_error": 0.073, "cells": 98, "mean_from_the_stack_with_no_layer": -0.416}, "left_out_of_the_mean_because": "the gap was under 0.2 eV", "r2SCAN": {"vacuum_step_hafnia_less_silica_eV": -1.322, "slab_gap_eV": 0.082, "highest_filled_state_shares": {"Si": 0.0, "O": 0.93, "Hf": 0.04, "Mo": 0.0, "Hg": 0.02}, "lowest_empty_state_shares": {"Si": 0.0, "O": 0.9, "Hf": 0.04, "Mo": 0.01, "Hg": 0.06}, "threshold_shift_V": -0.074, "largest_force_left_eV_per_angstrom": 0.305, "dopants": {"Hg": {"effective_coordination_number": 2.07, "oxygen_bond_angstrom": 2.163, "share_of_its_oxygens_on_Si": 0.11, "share_of_its_oxygens_on_Hf": 0.44}, "Mo": {"effective_coordination_number": 3.83, "oxygen_bond_angstrom": 1.78, "share_of_its_oxygens_on_Si": 0.06, "share_of_its_oxygens_on_Hf": 0.5}}, "Si_O_Si_bridges": 48, "oxygens_on_one_Si": 1, "O_O_bonds": 0}, "structure_from_the_learned_potentials": {"cell_angstrom": [10.5, 10.5, 30.0], "elements": "Si O O Si O O O O O O O O O O Si O O O O Si O Si O Si O O O Si O O Si O Si Si O O O O O Si O O Si Si Si Si Si O O O O O O Si Si O O O Si Si Si Si O O O O O O Si Si O O O O Hf O O Hf Hf O O Hf O O O O O Hf Hf O O Hf Hf O O Hf O O O O O Hf O O O Hf Hf Hf O O Hf O O O Hf O O O O O O O O Hf O Hf Hf Hf Hf O O O O O O O O Hf Hf Hf Hf O O O O O O O O O Mo Hg Mo O O Hg Hg O Mo Mo O O O O O O Hg O", "tags": "100111110011010010000000101011011001100100010100000110010011110011111001221221222221111112221121211121212221121212221122112211212111221212221111111111111111111111111111", "positions_angstrom": [[5.363, 5.264, 9.946], [6.033, 1.217, 6.318], [3.886, 8.082, 8.634], [3.18, 4.206, 11.649], [1.351, 1.062, 12.005], [0.475, 6.556, 11.859], [10.325, 0.354, 9.838], [6.792, 4.61, 10.452], [4.447, 2.524, 8.044], [1.002, 2.716, 5.281], [3.427, 2.777, 12.383], [7.632, 2.279, 11.297], [8.086, 0.843, 8.004], [1.421, 7.842, 9.722], [3.244, 1.565, 8.574], [6.092, 9.52, 7.85], [1.558, 4.226, 11.445], [9.304, 9.105, 8.052], [6.905, 5.936, 6.046], [1.547, 9.244, 5.885], [5.449, 5.414, 8.297], [9.769, 4.477, 8.513], [0.288, 3.91, 7.413], [2.596, 6.413, 6.008], [6.566, 0.172, 12.415], [10.462, 9.365, 5.606], [7.936, 10.223, 10.277], [6.982, 0.121, 7.02], [3.699, 5.429, 12.542], [4.065, 4.312, 10.271], [2.14, 1.703, 5.896], [9.271, 4.448, 11.63], [4.238, 7.026, 12.293], [4.805, 9.402, 8.821], [7.857, 9.764, 5.952], [8.879, 3.378, 9.298], [2.882, 7.831, 11.831], [8.753, 5.523, 7.823], [1.642, 5.239, 5.41], [2.891, 1.422, 11.695], [5.622, 3.816, 6.145], [9.032, 7.354, 5.989], [8.516, 5.862, 6.259], [7.856, 0.705, 11.59], [4.952, 2.414, 6.494], [0.14, 0.152, 11.466], [9.152, 8.893, 6.417], [4.192, 6.049, 5.988], [2.104, 0.169, 5.344], [2.278, 7.878, 5.303], [9.487, 4.816, 5.398], [2.872, 1.754, 10.105], [0.527, 9.122, 11.79], [5.515, 5.344, 6.661], [2.284, 7.912, 8.385], [5.307, 9.641, 10.301], [2.138, 6.531, 7.563], [2.01, 1.713, 7.532], [8.967, 10.388, 9.021], [1.357, 7.825, 11.334], [0.223, 5.098, 11.186], [8.109, 3.7, 10.703], [3.814, 0.082, 8.412], [1.738, 9.137, 7.488], [0.129, 5.303, 9.591], [9.298, 0.518, 12.307], [5.138, 6.596, 10.884], [3.883, 0.232, 12.163], [5.235, 9.902, 11.87], [0.465, 4.179, 5.823], [3.65, 2.209, 5.546], [5.334, 8.433, 12.542], [7.314, 10.063, 24.653], [2.066, 3.052, 24.67], [10.069, 10.012, 19.252], [2.067, 10.056, 24.658], [4.51, 6.548, 24.719], [2.102, 8.312, 20.586], [5.939, 3.052, 23.179], [9.754, 3.055, 24.716], [7.314, 3.059, 24.646], [0.694, 10.057, 23.186], [9.756, 6.559, 24.71], [3.42, 8.696, 18.223], [8.349, 5.121, 16.395], [0.543, 1.38, 19.252], [2.657, 0.052, 16.336], [4.777, 3.001, 19.319], [7.495, 4.609, 20.541], [2.066, 6.559, 24.669], [4.51, 3.046, 24.714], [0.696, 3.058, 23.195], [2.491, 4.996, 20.561], [0.902, 3.104, 21.134], [10.079, 4.806, 22.901], [4.702, 10.157, 19.188], [2.103, 8.304, 22.706], [8.624, 10.076, 20.779], [6.067, 10.063, 21.027], [8.684, 2.806, 20.559], [7.351, 8.306, 22.701], [4.542, 6.858, 18.54], [10.077, 8.308, 22.895], [6.664, 6.489, 20.96], [2.106, 4.809, 22.713], [8.609, 8.307, 24.283], [3.358, 1.299, 24.292], [7.464, 1.238, 20.55], [4.193, 4.962, 19.3], [7.352, 4.814, 22.697], [2.134, 1.363, 20.545], [4.509, 10.049, 24.717], [4.169, 7.148, 14.02], [9.756, 10.057, 24.709], [8.606, 1.307, 24.28], [7.349, 1.307, 22.695], [6.006, 1.299, 19.149], [1.083, 6.569, 21.132], [10.078, 1.31, 22.896], [4.823, 1.3, 22.895], [0.167, 5.235, 15.095], [9.81, 3.199, 17.431], [4.828, 4.803, 22.904], [3.358, 8.298, 24.292], [6.124, 3.018, 21.095], [7.301, 8.4, 20.522], [8.606, 4.806, 24.284], [10.319, 3.452, 19.387], [5.94, 10.052, 23.184], [7.93, 10.221, 15.758], [3.449, 1.357, 18.931], [6.082, 6.18, 17.505], [2.102, 1.311, 22.707], [4.826, 8.3, 22.901], [0.809, 10.049, 21.061], [7.316, 6.558, 24.663], [8.336, 0.595, 18.486], [0.697, 6.557, 23.192], [5.945, 6.553, 23.189], [3.361, 4.8, 24.297], [6.501, 4.322, 16.847], [4.656, 3.258, 17.247], [1.425, 4.564, 18.998], [9.167, 5.133, 19.675], [5.469, 4.844, 15.087], [5.807, 8.376, 19.173], [6.676, 3.962, 18.82], [3.51, 6.93, 20.391], [5.615, 10.305, 17.162], [8.74, 8.222, 19.095], [1.763, 9.251, 17.064], [9.172, 6.554, 14.541], [7.192, 0.617, 17.005], [1.016, 8.578, 18.928], [8.978, 2.981, 14.616], [7.212, 7.962, 13.718], [2.911, 2.485, 16.463], [7.032, 2.291, 16.423], [10.156, 3.572, 15.682], [3.899, 5.7, 15.129], [1.074, 2.509, 15.446], [3.364, 3.064, 20.798], [3.559, 6.3, 16.758], [1.571, 8.033, 15.88], [3.324, 10.026, 20.676], [2.687, 4.562, 14.799], [8.67, 6.626, 17.804], [0.12, 10.016, 17.207]]}, "structure_after_r2SCAN": {"cell_angstrom": [10.5, 10.5, 30.0], "elements": "Si O O Si O O O O O O O O O O Si O O O O Si O Si O Si O O O Si O O Si O Si Si O O O O O Si O O Si Si Si Si Si O O O O O O Si Si O O O Si Si Si Si O O O O O O Si Si O O O O Hf O O Hf Hf O O Hf O O O O O Hf Hf O O Hf Hf O O Hf O O O O O Hf O O O Hf Hf Hf O O Hf O O O Hf O O O O O O O O Hf O Hf Hf Hf Hf O O O O O O O O Hf Hf Hf Hf O O O O O O O O O Mo Hg Mo O O Hg Hg O Mo Mo O O O O O O Hg O", "tags": "100111110011010010000000101011011001100100010100000110010011110011111001221221222221111112221121211121212221121212221122112211212111221212221111111111111111111111111111", "positions_angstrom": [[5.366, 5.214, 9.938], [6.033, 1.217, 6.318], [3.886, 8.082, 8.634], [3.116, 4.104, 11.546], [1.319, 1.006, 12.015], [0.488, 6.484, 11.879], [10.3, 0.325, 9.862], [6.78, 4.534, 10.426], [4.447, 2.524, 8.044], [1.002, 2.716, 5.281], [3.392, 2.718, 12.347], [7.641, 2.216, 11.261], [8.086, 0.843, 8.004], [1.454, 7.818, 9.745], [3.244, 1.565, 8.574], [6.092, 9.52, 7.85], [1.512, 4.125, 11.309], [9.304, 9.105, 8.052], [6.905, 5.936, 6.046], [1.547, 9.244, 5.885], [5.449, 5.414, 8.297], [9.769, 4.477, 8.513], [0.288, 3.91, 7.413], [2.596, 6.413, 6.008], [6.526, 0.125, 12.399], [10.462, 9.365, 5.606], [7.91, 10.177, 10.263], [6.982, 0.121, 7.02], [3.578, 5.331, 12.485], [4.055, 4.264, 10.224], [2.14, 1.703, 5.896], [9.26, 4.391, 11.629], [4.233, 6.948, 12.318], [4.805, 9.402, 8.821], [7.857, 9.764, 5.952], [8.899, 3.352, 9.285], [2.862, 7.756, 11.91], [8.753, 5.523, 7.823], [1.642, 5.239, 5.41], [2.854, 1.352, 11.68], [5.622, 3.816, 6.145], [9.032, 7.354, 5.989], [8.516, 5.862, 6.259], [7.827, 0.644, 11.584], [4.952, 2.414, 6.494], [0.106, 0.09, 11.48], [9.152, 8.893, 6.417], [4.192, 6.049, 5.988], [2.104, 0.169, 5.344], [2.278, 7.878, 5.303], [9.487, 4.816, 5.398], [2.837, 1.724, 10.1], [0.511, 9.061, 11.802], [5.515, 5.344, 6.661], [2.284, 7.912, 8.385], [5.295, 9.563, 10.319], [2.138, 6.531, 7.563], [2.01, 1.713, 7.532], [8.952, 10.374, 9.024], [1.354, 7.769, 11.353], [0.199, 5.054, 11.168], [8.11, 3.644, 10.684], [3.814, 0.082, 8.412], [1.738, 9.137, 7.488], [0.083, 5.333, 9.592], [9.256, 0.43, 12.323], [5.142, 6.506, 10.938], [3.842, 0.164, 12.149], [5.201, 9.831, 11.885], [0.465, 4.179, 5.823], [3.65, 2.209, 5.546], [5.258, 8.378, 12.608], [6.391, 9.189, 24.483], [1.143, 2.178, 24.501], [9.136, 9.132, 19.093], [1.143, 9.183, 24.488], [3.586, 5.675, 24.55], [1.185, 7.456, 20.412], [5.015, 2.178, 23.009], [8.83, 2.182, 24.547], [6.39, 2.186, 24.477], [-0.23, 9.184, 23.017], [8.832, 5.685, 24.54], [2.476, 7.903, 18.059], [7.461, 4.272, 16.281], [-0.385, 0.501, 19.116], [1.727, -0.735, 16.241], [3.856, 2.148, 19.176], [6.571, 3.747, 20.374], [1.143, 5.685, 24.499], [3.586, 2.173, 24.544], [-0.228, 2.185, 23.026], [1.513, 4.142, 20.366], [-0.022, 2.229, 20.933], [9.156, 3.933, 22.731], [3.777, 9.322, 19.014], [1.179, 7.431, 22.537], [7.703, 9.211, 20.623], [5.15, 9.219, 20.838], [7.761, 1.956, 20.391], [6.427, 7.433, 22.532], [3.63, 6.059, 18.273], [9.154, 7.434, 22.725], [5.751, 5.618, 20.766], [1.182, 3.936, 22.544], [7.685, 7.434, 24.114], [2.435, 0.426, 24.122], [6.536, 0.378, 20.393], [3.231, 4.137, 18.995], [6.429, 3.941, 22.528], [1.215, 0.495, 20.391], [3.586, 9.176, 24.547], [4.26, 6.823, 14.039], [8.832, 9.184, 24.54], [7.682, 0.433, 24.111], [6.426, 0.434, 22.525], [5.094, 0.474, 18.948], [0.155, 5.697, 20.937], [9.154, 0.436, 22.727], [3.899, 0.426, 22.726], [-0.554, 4.624, 15.455], [8.901, 2.265, 17.224], [3.904, 3.93, 22.734], [2.435, 7.425, 24.123], [5.19, 2.157, 20.91], [6.362, 7.533, 20.368], [7.682, 3.933, 24.114], [9.372, 2.555, 19.168], [5.017, 9.179, 23.014], [7.095, 9.497, 15.592], [2.542, 0.521, 18.815], [5.237, 5.383, 17.334], [1.179, 0.438, 22.537], [3.903, 7.427, 22.732], [-0.104, 9.168, 20.874], [6.392, 5.684, 24.493], [7.42, -0.239, 18.34], [-0.227, 5.684, 23.022], [5.021, 5.68, 23.02], [2.438, 3.926, 24.127], [5.637, 3.506, 16.64], [3.713, 2.457, 17.104], [0.475, 3.672, 18.795], [8.226, 4.258, 19.446], [4.527, 4.017, 14.952], [4.848, 7.515, 19.029], [5.722, 3.149, 18.64], [2.55, 6.008, 20.125], [4.764, 9.409, 17.016], [7.79, 7.376, 18.913], [0.841, 8.45, 16.884], [9.045, 6.368, 14.644], [6.286, -0.193, 16.865], [0.083, 7.699, 18.746], [8.166, 2.546, 14.372], [7.065, 7.769, 13.805], [1.997, 2.142, 16.141], [6.072, 1.48, 16.283], [9.29, 2.961, 15.575], [3.31, 5.316, 14.724], [0.272, 1.967, 15.169], [2.431, 2.266, 20.643], [2.846, 5.771, 16.396], [0.607, 7.306, 15.602], [2.41, 9.148, 20.518], [1.868, 4.58, 14.202], [7.75, 5.789, 17.634], [-0.807, 9.201, 17.062]]}, "run_times": ["melt and quench of 2 cells with the learned potential PET-MAD, 64 runs (168 atoms): 3,523 to 6,731 s each on 4 vCPUs (AMD EPYC, Intel Xeon).", "r²SCAN relaxation, 121 runs (168 atoms): 166 to 1,417 s each on 16 vCPUs (AMD EPYC, Intel Xeon).", "HSE06 single point, 3 runs (168 atoms): 482 to 1,076 s each on 16 vCPUs (AMD EPYC, Intel Xeon)."]}